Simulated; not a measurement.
{"material": "GaN with Lu on 8.33% of the cation sites, as a (0001) film at -1% biaxial strain", "series": ["GaN with 4 X on cation sites, in a cell of 48 formula units, as a film at -1% strain: the element X changes", "GaN with 4 Lu on cation sites, in a cell of 48 formula units, as a film: the strain changes", "GaN with n Lu on cation sites, in a cell of 48 formula units, as a film at -1% strain: the number n changes"], "method": "Plane-wave PAW DFT in our DFT code, with static nuclei, in a neutral periodic cell of 48 formula units, Ga44Lu4N48. Structures were searched with the learned potential PET-MAD, which also proposed the steps, and relaxed on r²SCAN+rVV10's forces at the k-point (¼, ¼, ¼). Values in r²SCAN, PBEsol and LDA are each relaxed again in that functional, on its own lattice, and HSE06's are single points on the r²SCAN+rVV10 structures. Energies, gaps and charges are taken on four k-points that include Γ, after a search for lower electronic states, which also tries spin in the main method, and in the others if the gap is narrow. A gap is between the last filled and the first empty level there, a defect's included. The smooth cutoff is centred at 570 eV, or 510 eV in HSE06. The film is a bulk cell with no surfaces, whose plane is held at this strain from the same composition's stress-free wurtzite phase (positive is tensile). Its height is free. The cations are in one fixed quasi-random arrangement. Coordinations are Hoppe's effective ones, with their weighted bond lengths. The dopants' and vacancies' sites aren't searched again in the reversed state, so it can differ in energy. Uniform reversal is a climbing elastic band on which the columns of atoms along c are held in step. The atoms are otherwise free. A barrier is its top over the starting state. That top wasn't tested for a second unstable direction, so a lower way may lie beside it. The polarisation is half the charge that a reversal moves along c, by Berry phases. Those phases, and the images' and the reversed state's energies, are at (¼, ¼, ¼). The steepest slope is the field along c at which the band's own path would run downhill throughout. Nothing is relaxed in a field, so it only estimates the intrinsic coercive field. Real films switch by nuclei and moving walls, at lower fields. The free path holds no atoms, and its barrier depends on the cell's size. It was searched with PET-MAD, on which its way between the saddles rests. The other methods have only the saddle that is highest in the main one.", "known_errors": ["The checks against measurements give mean differences, for r²SCAN+rVV10 unless another method is named. Our marks were set beforehand. A value's is in brackets, and changes between compositions or stresses have to be within 50% of their size, with 80% going the right way.", "The polarisation, against the remanent one of AlScN, AlBN, AlYN, AlGdN, GaScN and ZnMgO films: 7% off on 15 values (mark 10%); the changes are 37% off; 6 of 6 go the right way. This met our marks.", "The steepest slope of a uniform reversal's energy against its polarisation, in stress-free cells, against alloy films' coercive fields: 4.0 times as large on 9 values (mark 50%). This missed our marks. In clamped AlScN it's 6 times. Films switch by nuclei and moving walls.", "That slope's relative changes, against those of coercive fields: the changes are 39% off; 12 of 14 go the right way. This met our marks.", "Barriers have no measured values. Other dopants weren't checked, nor the effects of vacancies.", "VASP's r²SCAN+rVV10 differs by 1% on 6 barriers (of 228 meV per formula unit on average).", "In undoped crystals, on 24 barriers (of 409 meV per formula unit on average), the differences from the RPA are 3% for r²SCAN+rVV10, 4% for r²SCAN, 8% for PBEsol, 4% for LDA and 2% for HSE06.", "The free path is searched twice, the second time harder, and the lower sound one is kept. ", "Our DFT code warns that the Berry phases' mesh is coarse, but 2×2×4 k-points changed 7 polarisations by 0.2% at most.", "Another quasi-random arrangement of the dopants changed 12 uniform barriers by 4% on average, and 19 meV per formula unit at most."], "starting_state": {"r²SCAN+rVV10": {"a_A": 3.189, "c_A": 5.237, "c_over_a": 1.642, "mean_u": 0.3758, "least_and_most_buckling_of_a_column_A": [0.55, 0.69], "volume_per_cation_site_A3": 23.06, "by_element": {"Ga": {"coordination": 4.0, "bond_A": 1.942, "bader_charge_e": 1.66}, "Lu": {"coordination": 4.0, "bond_A": 2.134, "bader_charge_e": 1.95}, "N": {"coordination": 3.9, "bond_A": 1.95, "bader_charge_e": -1.68}}, "mean_stress_in_the_plane_GPa": -4.1}, "gap_eV": {"r²SCAN+rVV10": 2.49, "HSE06": 3.36}}, "uniform_reversal": {"by the layered hexagonal structure": {"motion": "Each buckled layer flattens, and buckles the other way.", "barrier_meV_per_formula_unit": {"r²SCAN+rVV10": 567.0, "r²SCAN": 553.5, "PBEsol": 538.4, "LDA": 567.9, "HSE06": 563.4}, "polarisation_uC_per_cm2": {"r²SCAN+rVV10": 133.0, "r²SCAN": 132.3, "PBEsol": 132.8, "LDA": 135.6}, "steepest_slope_as_a_field_there_and_back_MV_per_cm": {"r²SCAN+rVV10": [44.8, 44.9], "r²SCAN": [43.3, 43.3], "PBEsol": [42.5, 42.6], "LDA": [45.4, 45.4]}, "reversed_state's_energy_meV_per_formula_unit": {"r²SCAN+rVV10": 0.1, "r²SCAN": 0.1, "PBEsol": 0.0, "LDA": 0.0}, "r²SCAN+rVV10": {"anions'_mean_travel_against_the_cations_A": 1.301, "effective_charge_of_an_anion_over_that_travel_e": -2.94, "images": {"charge_switched_uC_per_cm2": [0.0, 1.2, 8.7, 27.9, 56.4, 93.0, 133.1, 175.1, 212.4, 239.8, 258.3, 265.1, 266.1], "energy_meV_per_formula_unit": [0.0, 2.0, 21.9, 112.8, 294.3, 487.4, 567.7, 479.7, 276.7, 103.1, 18.8, 1.6, 0.1], "largest_force_left_eV_per_A": 0.02}}, "top": {"r²SCAN+rVV10": {"a_A": 3.189, "c_A": 5.219, "c_over_a": 1.637, "mean_u": 0.5001, "least_and_most_buckling_of_a_column_A": [-0.01, 0.0], "volume_per_cation_site_A3": 22.98, "by_element": {"Ga": {"coordination": 3.1, "bond_A": 1.835, "bader_charge_e": 1.68}, "Lu": {"coordination": 4.3, "bond_A": 2.128, "bader_charge_e": 1.97}, "N": {"coordination": 3.0, "bond_A": 1.842, "bader_charge_e": -1.7}}, "mean_stress_in_the_plane_GPa": -22.2}, "gap_eV": {"r²SCAN+rVV10": 2.43, "HSE06": 3.28}}}}, "lowest_free_path_found": {"search": "PET-MAD relaxed 10 paths, towards 1 reversed state. The one that was kept, by its r²SCAN+rVV10 top, began as the route by the layered hexagonal structure, taken by single columns. It has 19 high summits in PET-MAD, of which r²SCAN+rVV10 refined 1.", "barrier_meV_per_formula_unit": {"r²SCAN+rVV10": 112.2, "r²SCAN": 105.4, "PBEsol": 105.2, "LDA": 112.9, "HSE06": 101.9}, "r²SCAN+rVV10": {"barrier_eV_per_cell": 5.39, "barrier_over_the_lowest_uniform_one": 0.2, "columns_at_the_top": {"under a fifth of the way": 7, "on their way": 1, "over four fifths of the way": 16}}, "top": {"r²SCAN+rVV10": {"a_A": 3.189, "c_A": 5.347, "c_over_a": 1.677, "mean_u": 0.5464, "least_and_most_buckling_of_a_column_A": [-0.73, 0.75], "volume_per_cation_site_A3": 23.55, "by_element": {"Ga": {"coordination": 3.9, "bond_A": 1.932, "bader_charge_e": 1.67}, "Lu": {"coordination": 4.0, "bond_A": 2.143, "bader_charge_e": 1.96}, "N": {"coordination": 3.8, "bond_A": 1.941, "bader_charge_e": -1.69}}, "mean_stress_in_the_plane_GPa": -5.5}, "gap_eV": {"r²SCAN+rVV10": 2.31, "HSE06": 3.17}}}, "changes": {"from": "GaN with Lu on 8.33% of the cation sites, as a (0001) film at 0% biaxial strain", "the barrier to uniform reversal by the layered hexagonal structure, in meV per formula unit": {"r²SCAN+rVV10": 52.0, "r²SCAN": 45.9, "PBEsol": 49.1, "LDA": 53.6, "HSE06": 46.7, "methods_agree_on_the_sign": "yes"}, "the barrier on the lowest free path found, in meV per formula unit": {"r²SCAN+rVV10": 4.6, "r²SCAN": 4.0, "PBEsol": 4.2, "LDA": 4.7, "HSE06": 3.6, "methods_agree_on_the_sign": "yes"}, "the polarisation that reverses by the layered hexagonal structure, in μC/cm²": {"r²SCAN+rVV10": 4.3, "r²SCAN": 4.1, "PBEsol": 4.3, "LDA": 4.4, "methods_agree_on_the_sign": "yes"}}, "r²SCAN+rVV10_structure_at_the_top_by_the_layered_hexagonal_structure": {"cell_A": [[9.567, 0.0, 0.0], [0.0, 11.047, 0.0], [0.0, 0.0, 10.438]], "fractional_positions": {"Ga": "0.0026 0.0000 0.9795; 0.1689 0.2515 0.9743; 0.0023 0.1679 0.2088; 0.1649 0.4186 0.2205; 0.9919 0.0026 0.4581; 0.1575 0.2503 0.4646; 0.9999 0.1686 0.7337; 0.1620 0.4160 0.7107; 0.0033 0.5002 0.9724; 0.1673 0.7503 0.9671; 0.0028 0.6657 0.2108; 0.1658 0.9136 0.2174; 0.9902 0.4989 0.4653; 0.1567 0.7497 0.4689; 0.9982 0.6656 0.7282; 0.1611 0.9168 0.7170; 0.3329 0.9995 0.9687; 0.4982 0.2466 0.9551; 0.3306 0.1679 0.2256; 0.4971 0.4081 0.2213; 0.5076 0.2481 0.4860; 0.3274 0.1611 0.7154; 0.3324 0.4995 0.9637; 0.4992 0.7512 0.9636; 0.3308 0.6678 0.2151; 0.4974 0.9239 0.2197; 0.5083 0.7520 0.4725; 0.3293 0.6730 0.7183; 0.5012 0.9162 0.7224; 0.6666 0.9982 0.9636; 0.8333 0.2475 0.9728; 0.6649 0.1664 0.2082; 0.8345 0.4096 0.1981; 0.6747 0.0019 0.4759; 0.8331 0.2492 0.4666; 0.6735 0.1600 0.7289; 0.8390 0.4159 0.7416; 0.6660 0.5006 0.9674; 0.8345 0.7512 0.9771; 0.8349 0.9225 0.2139; 0.6747 0.4990 0.4728; 0.8371 0.7509 0.4582; 0.6738 0.6744 0.7210; 0.8394 0.9167 0.7224", "Lu": "0.3325 0.9979 0.4703; 0.5035 0.4174 0.7213; 0.3310 0.5037 0.4654; 0.6649 0.6648 0.2176", "N": "0.0025 0.0038 0.2035; 0.1668 0.2508 0.2080; 0.9970 0.1644 0.4815; 0.1451 0.4112 0.4405; 0.0011 0.0025 0.7342; 0.1673 0.2525 0.7309; 0.0010 0.1676 0.9611; 0.1704 0.4179 0.9915; 0.9960 0.5009 0.2010; 0.1660 0.7468 0.2007; 0.9980 0.6611 0.4824; 0.1441 0.9099 0.4465; 0.0028 0.4991 0.7368; 0.1629 0.7537 0.7354; 0.9977 0.6676 0.9566; 0.1701 0.9167 0.9880; 0.3307 0.0025 0.2406; 0.4964 0.2454 0.2139; 0.3315 0.1863 0.4767; 0.5182 0.4122 0.4962; 0.3284 0.9945 0.6986; 0.5014 0.2288 0.7266; 0.3320 0.1638 0.9643; 0.4967 0.4154 0.9455; 0.3376 0.5010 0.2390; 0.4832 0.7629 0.2039; 0.3331 0.6913 0.4719; 0.5221 0.9118 0.4973; 0.3161 0.5093 0.6915; 0.5023 0.7468 0.7321; 0.3338 0.6640 0.9623; 0.4971 0.9182 0.9449; 0.6647 0.9994 0.2030; 0.8353 0.2452 0.2211; 0.6686 0.1644 0.4587; 0.8321 0.4133 0.4698; 0.6728 0.9957 0.7367; 0.8323 0.2510 0.7184; 0.6662 0.1665 0.9785; 0.8353 0.4140 0.9698; 0.6629 0.4789 0.1919; 0.8508 0.7592 0.2361; 0.6685 0.6626 0.4485; 0.8328 0.9168 0.4598; 0.6867 0.5138 0.7478; 0.8374 0.7540 0.6992; 0.6677 0.6695 0.9899; 0.8348 0.9161 0.9767"}}, "run_times": ["one route's r²SCAN+rVV10 relaxations and elastic bands in our DFT code, with starts and steps from PET-MAD (96 atoms): 728 s on 8 vCPUs (Intel Xeon).", "a search for paths with PET-MAD, and its r²SCAN+rVV10 saddles in our DFT code, 2 runs (96 atoms): 4,341 to 4,858 s each on 16 vCPUs (AMD EPYC, Intel Xeon).", "r²SCAN+rVV10 single points in our DFT code, with a search for lower electronic states and Bader charges (96 atoms): 283 s on 8 vCPUs (AMD EPYC).", "the phases, bands and saddle relaxed again in r²SCAN, in our DFT code, with steps from PET-MAD (96 atoms): 1,127 s on 8 vCPUs (Intel Xeon).", "r²SCAN single points in our DFT code, with a search for lower electronic states (96 atoms): 123 s on 8 vCPUs (AMD EPYC 9755).", "the phases, bands and saddle relaxed again in PBEsol, in our DFT code, with steps from PET-MAD (96 atoms): 456 s on 8 vCPUs (Intel Xeon).", "PBEsol single points in our DFT code, with a search for lower electronic states (96 atoms): 98 s on 8 vCPUs (AMD EPYC).", "the phases, bands and saddle relaxed again in LDA, in our DFT code, with steps from PET-MAD (96 atoms): 1,385 s on 8 vCPUs (Intel Xeon).", "LDA single points in our DFT code, with a search for lower electronic states (96 atoms): 65 s on 8 vCPUs (AMD EPYC).", "HSE06 single points in our DFT code, with a search for lower electronic states (96 atoms): 33 s on one H100.", "r²SCAN+rVV10 single points in our DFT code, with a search for lower electronic states and Berry phases (96 atoms): 214 s on 8 vCPUs (Intel Xeon).", "r²SCAN single points in our DFT code, with a search for lower electronic states and Berry phases (96 atoms): 233 s on 8 vCPUs (Intel Xeon).", "PBEsol single points in our DFT code, with a search for lower electronic states and Berry phases (96 atoms): 413 s on 8 vCPUs (Intel Xeon).", "LDA single points in our DFT code, with a search for lower electronic states and Berry phases (96 atoms): 243 s on 8 vCPUs (Intel Xeon)."]}